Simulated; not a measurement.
{"formula": "CsMo4O4(P3O10)(P2O7)2", "space_group": "P-1", "property": "refractive index and optical absorption", "method": {"name": "r²SCAN+U by independent particles, moved to HSE06's gap, without excitons, local fields, phonons or spin–orbit coupling", "program": "dft", "known_error": "We have no test on magnets, and in our tests on 54 other crystals with direct gaps over 1.2 eV, it missed the refractive index measured below the gap by 3% on average."}, "notes": ["In a magnet one shift for all transitions is crude, and those within an ion's own shell, which colour many such crystals, are missing.", "The onsets share the error of HSE06's gap. In our one test on a magnet of a 4d or 5d metal HSE06's gap was about 2 eV wider than the measured one, and in 44 magnetic insulators of 3d metals it missed by 0.7 eV on average.", "Coordinates of k are in the reciprocal axes of the conventional cell.", "The remaining notes are on the crystal's structure and ground state.", "The gap in r²SCAN+U may be too narrow, but a U on Mo or W can also open a gap in a crystal that is really a metal.", "r²SCAN+U can choose the wrong magnetic order, or give one to a crystal that really has none.", "A U can give moments to a compound with one d electron that really has none, as it does the metal SrVO₃, and VO₂, whose ions really pair."], "caution": "Some of these results are doubtful; see the notes after them.", "values": {"refractive_index_at_long_wavelengths": 1.73, "electronic_permittivity": 3.0, "refractive_index_at_589_nm": 1.77, "refractive_index_at_589_nm_by_polarisation": {"at 30° from b": 1.71, "at 36° from c": 1.73, "at 23° from a": 1.86}, "birefringence_at_long_wavelengths": 0.14, "birefringence_at_589_nm": 0.153, "abbe_number": 27, "onset_of_direct_absorption_at_1_per_μm_eV": 3.35, "onset_above_band_gap_eV": 0.13, "onset_of_direct_absorption_at_10_per_μm_eV": 4.9, "direct_absorption_at_589_nm_per_μm": 0, "efficiency_of_an_ideal_solar_cell_0.5_μm_thick_by_direct_absorption_percent": 1.5}, "structure": {"cell": {"a": 9.525, "b": 10.787, "c": 12.585, "alpha": 94.43, "beta": 102.72, "gamma": 103.69}, "sites": [["Cs", "2i", 0.019, 0.217, 0.2665], ["Mo", "2i", 0.2546, 0.4837, 0.6193], ["Mo", "2i", 0.2703, 0.4825, 0.1021], ["Mo", "2i", 0.2716, 0.0201, 0.5922], ["Mo", "2i", 0.2734, 0.0086, 0.0949], ["P", "2i", 0.0421, 0.5868, 0.2532], ["P", "2i", 0.0575, 0.689, 0.0444], ["P", "2i", 0.0884, 0.699, 0.4746], ["P", "2i", 0.3735, 0.0557, 0.8588], ["P", "2i", 0.3874, 0.0695, 0.3614], ["P", "2i", 0.4237, 0.2849, 0.757], ["P", "2i", 0.4545, 0.2842, 0.2364], ["O", "2i", 0.0035, 0.6683, 0.1558], ["O", "2i", 0.0794, 0.3315, 0.5389], ["O", "2i", 0.0838, 0.3316, 0.0465], ["O", "2i", 0.0966, 0.4936, 0.7244], ["O", "2i", 0.1173, 0.0658, 0.5958], ["O", "2i", 0.1197, 0.6993, 0.3541], ["O", "2i", 0.1338, 0.0778, 0.0946], ["O", "2i", 0.145, 0.5925, 0.0255], ["O", "2i", 0.1497, 0.8248, 0.0552], ["O", "2i", 0.1504, 0.5147, 0.2308], ["O", "2i", 0.1612, 0.8311, 0.5362], ["O", "2i", 0.1529, 0.5964, 0.526], ["O", "2i", 0.2729, 0.0108, 0.934], ["O", "2i", 0.285, 0.0567, 0.4389], ["O", "2i", 0.3038, 0.9711, 0.7471], ["O", "2i", 0.3081, 0.9805, 0.2538], ["O", "2i", 0.3225, 0.3735, 0.7342], ["O", "2i", 0.3533, 0.3735, 0.212], ["O", "2i", 0.3515, 0.4548, 0.0027], ["O", "2i", 0.358, 0.1985, 0.8415], ["O", "2i", 0.3664, 0.4569, 0.5416], ["O", "2i", 0.3824, 0.6448, 0.721], ["O", "2i", 0.3993, 0.2151, 0.3337], ["O", "2i", 0.418, 0.1932, 0.6563], ["O", "2i", 0.416, 0.6453, 0.1878], ["O", "2i", 0.4345, 0.1808, 0.1413], ["O", "2i", 0.4599, 0.9441, 0.5908], ["O", "2i", 0.4645, 0.9356, 0.0976]], "relaxed_in": "r²SCAN+U (U = 2.7 eV on Mo)", "starting_structure": "a calculated one from the Materials Project"}, "ground_state": {"method": "r²SCAN+U", "program": "dft", "energy_above_hull_meV_per_atom": 0, "magnetic_order": "antiferromagnetic", "kind_of_order_is_decided_in_this_method": false}, "notes_on_the_results": {"notes": ["Every transition is moved up by 0.44 eV, which makes the least direct gap 3.23 eV, as in HSE06. That is also its band gap. The calculated cell is nearly 2 copies of a smaller one, whose bands it folds together, so the least direct gap here may be an indirect gap of that smaller cell.", "The transition across r²SCAN+U's least direct gap, at the zone-boundary point k = (0.5, 0, 0) in this cell's folded zone, is forbidden or nearly so: its Kane energy 2|p|²/m is under 0.01 eV. The first transition at that point whose mean Kane energy is 1 eV or more lies 2.24 eV higher.", "Some polarisation reaches 1 per μm at 3.29 eV, and each has done so by 3.93 eV. But they don't all reach it at once until 4.61 eV.", "Up to 10 eV, the mean ε₂, smoothed by 0.1 eV, has peaks of 0.17 at 3.5 eV and 2.1 at 5.7 eV.", "HSE06 can hold up moments and open a false gap in a compound of a 4d or 5d metal that is really a metal, as many ruthenates and molybdates are.", "The remaining notes are on the crystal's structure and ground state.", "The magnetic order is undecided, since the lowest states are too close to rank with confidence.", "The gap depends on the order: in r²SCAN+U and on the same k-points, another state, with a net moment of 1.0 μB per formula unit, has a gap that is 0.06 eV narrower."]}, "run_times": {"this_property": ["HSE06 single point with band energies, 2 runs (80 atoms, 6 k-points, bands at 3 k-points, spin-polarised): 4.8 to 5.3 min each on 32 vCPUs (Intel Xeon).", "PBEsol+U single point, 2 runs (80 atoms, 4 k-points, spin-polarised): 27 to 28 s each on 16 vCPUs (Intel Xeon).", "PBEsol+U search for the lowest filling of the orbitals (80 atoms, 4 k-points, spin-polarised, light settings): 1.7 min on 16 vCPUs (Intel Xeon).", "r²SCAN+U single point with independent-particle optics (80 atoms, 40 k-points, 559 bands, k·p interpolation between the k-points, spin-polarised): 11 min on 16 vCPUs (AMD EPYC).", "r²SCAN+U single point with independent-particle optics (80 atoms, 40 k-points, 1 k-point for the optics, 168 empty bands, spin-polarised): 27 min on 16 vCPUs (Intel Xeon).", "Together these used 16 vCPU-hours."]}}